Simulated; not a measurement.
{"film": "amorphous Ga–Zn oxide (Ga:Zn = 5:1)", "defect": "an oxygen vacancy", "method": "Plane-wave PAW DFT in VASP 6.6.1, with the potentials In_d, Ga_d_GW, Zn, O and H, at 450 eV, in a periodic amorphous cell of about 72 metal atoms, made self-consistent at the one k-point (¼, ¼, ¼). Each run begins with a rough one in PBEsol, which in a charged cell gives a BRMIX warning, as it starts from neutral atoms. Every run is a single point at a structure that r²SCAN relaxed in our DFT code, in a cell that a learned potential had quenched. A defect's structure is a minimum from a search about one site. It needn't be the lowest there, nor its charge the stable one. The cell has one defect for about 100 O, and a uniform background cancels any charge. Its O are matched to the perfect film's by the least movement, which also names any vacant site, and a distance from the defect is from the nearest of that site and its H. The O K edge is the absorption of X-rays by one O's 1s electron, in the dipole approximation, as the mean of three polarisations. The cell is made self-consistent, without spin, with a whole 1s electron or half of one taken from that O and from the cell, in the meta-GGA r²SCAN or LAK. With that density held, the empty levels are found at four special k-points. A line's energy is its level, plus the cost in total energy of the whole hole in the same functional, plus one constant for each method, which puts crystalline ZnO's highest peak at 537.6 eV, the median of seven published spectra, which span 1.1 eV. Lines are Gaussians, 1 eV wide at half height, and there are no vibrations or excitations of a second electron. Everything is for 528 to 548 eV. The edge is where the cross-section first reaches 0.25 Mb, the mean energy is weighted by it, and a peak is a maximum that stands out by 3% of the highest. An initial-state shift is the depth of r²SCAN's 1s level with no hole, less the mean in the perfect cell. For that, the levels of the half of the atoms that lie furthest from the defect are aligned with the perfect cell's. The O is the hydroxyl's, or at a vacancy the one within 4 Å whose level the vacancy changes most, up or down. It's compared with the O at the same site of the perfect film. A film's spectrum would be the mean over all its O. The initial-state shifts aren't corrected for the charged defect's periodic images or background. In, Ga and Zn count as bonded to O within 2.65, 2.35 and 2.5 Å, and to H within 2.45, 2.2 and 2.25, and H to O within 1.3.", "film's_making": "The film is modelled by 8 cubic, periodic and stoichiometric cells of 174 atoms, with no surface and no hydrogen of their own. A learned potential cooled each from a melt, at 10 K/ps from 1,900 to 700 K, at no pressure. r²SCAN relaxed the cells to zero pressure, though a cube keeps a shear stress of about 1 GPa, and aged them: it put a vacancy (neutral, and +2) or a proton at each O, or a hydride beside each metal atom, relaxed, undid that and relaxed again, and kept any form that was over 0.04 eV lower with no O–O or metal–metal bond. A wider search can still find lower ones. A sputtered or ALD film isn't made so, and its structure may differ.", "known_errors": "At three sites in r²SCAN with a whole hole, a 3×3×3 mesh in place of the four k-points changed the cross-section by 1% on average, and moved the edge and peaks by at most 0.1 eV, though a faint peak can come or go. No larger cell was tried, and no second code has repeated a spectrum.", "lab_check": "Six measured peaks of crystalline β-Ga₂O₃, In₂O₃ and Mg(OH)₂ were compared with our nearest ones. On the scale that we had fixed beforehand, from the highest peaks of ZnO and MgO, r²SCAN's with a whole hole were 1.0 eV off on average, or 30% of the peaks' spacing, which misses our bar of 15%. That matched different peaks of MgO, so after seeing the spectra we set the scale here on ZnO alone. On it the miss is 0.5 eV (15%) with a whole hole in either functional, which is no fresh test. Half a hole does as well on the oxides, but gives no separate first peak in the hydroxide. The heights weren't checked, and we found no measured spectrum of a film like these or of a defect.", "series": "O K edges: oxygen vacancies in amorphous Ga–Zn oxide (Ga:Zn = 5:1)", "cell": {"name": "cell 6, site 129", "atoms_with_no_defect": "Ga60 Zn12 O102", "side_Å": 12.78, "film's_density_g/cm³": 5.2}, "charge": "+2", "metals_about_the_vacant_site_in_the_perfect_film": "Ga3", "atoms_within_4_Å_of_the_defect_or_described_below,_by_their_numbers_in_this_cell,_xyz_in_Å": "the vacant site: 0.00 0.00 0.00; Ga 12: 1.23 -1.12 -0.89; O 136: 2.26 -0.51 0.54; O 161: -0.68 2.28 0.32; O 156: 0.54 -0.46 -2.47; Ga 47: 0.41 2.28 -1.25; Ga 41: 1.84 0.53 2.02; O 168: 2.04 1.50 -1.30; O 139: -1.75 -1.87 1.36; O 135: 0.34 -0.25 2.87; O 117: 0.70 -2.84 -0.45; O 95: -2.21 -1.11 -1.64; Ga 28: -1.41 -0.55 2.56; Ga 37: -1.26 -0.02 -2.75; O 120: -0.96 1.83 -2.43; O 116: 1.83 2.31 1.46; Ga 25: -0.81 -3.22 0.62; Ga 59: -2.27 2.76 -0.49; O 83: -2.36 1.07 2.55; O 99: 2.93 -1.53 -1.69; Zn 71: 2.39 0.36 -3.05; Ga 16: -3.78 -0.47 -0.87; O 86: -3.52 1.48 -0.87; Ga 58: 0.33 3.71 1.28; Ga 19: 3.12 2.45 -0.05", "about_this_form": ["The film doesn't go back once this defect is undone, so its changes include a lasting rearrangement."], "O": "atom 99", "is": "the most changed O within 4 Å", "neighbours_(and_how_many_O_each_metal_has)": "Ga at 1.83 Å (4 O), Ga at 1.92 Å (4 O), Ga at 1.96 Å (5 O), Zn at 2.39 Å (5 O)", "from_the_defect_Å": 3.71, "in_the_perfect_film": "Ga at 1.83 Å (4 O), Ga at 1.91 Å (5 O), Zn at 2.03 Å (5 O)", "moved_from_there_Å": 0.52, "initial-state_shift_in_r²SCAN_eV": 0.39, "of_which_the_change_from_the_perfect_film_eV": 0.97, "absorption_in_the_perfect_film": {"cross-section_in_Mb_at_every_0.5_eV_from_528_eV": {"r²SCAN, whole hole": "0.00 0.00 0.00 0.00 0.00 0.00 0.03 0.09 0.21 0.44 0.81 1.15 1.17 1.01 0.87 0.75 0.66 0.63 0.69 0.75 0.71 0.66 0.63 0.58 0.52 0.49 0.52 0.50 0.40 0.36 0.38 0.36 0.35 0.41 0.44 0.43 0.40 0.40 0.42 0.41 0.44", "r²SCAN, half a hole": "0.00 0.00 0.00 0.00 0.00 0.01 0.04 0.10 0.20 0.34 0.56 0.81 1.06 1.24 1.16 0.94 0.76 0.72 0.85 0.95 0.89 0.82 0.77 0.71 0.64 0.65 0.68 0.60 0.50 0.49 0.45 0.41 0.46 0.51 0.51 0.48 0.45 0.46 0.44 0.45 0.50", "LAK, whole hole": "0.00 0.00 0.00 0.00 0.00 0.01 0.03 0.10 0.23 0.46 0.83 1.14 1.13 0.99 0.86 0.76 0.69 0.64 0.66 0.69 0.66 0.63 0.59 0.54 0.48 0.45 0.48 0.47 0.39 0.35 0.37 0.36 0.35 0.40 0.42 0.41 0.39 0.40 0.42 0.42 0.45"}, "peaks_in_eV_(and_Mb)": {"r²SCAN, whole hole": "533.7 (1.20), 537.5 (0.75), 541.2 (0.52), 545.0 (0.44)", "r²SCAN, half a hole": "534.6 (1.25), 537.5 (0.95), 540.9 (0.68), 544.8 (0.51)", "LAK, whole hole": "533.7 (1.17), 537.5 (0.69), 541.2 (0.49)"}, "edge_eV": {"r²SCAN, whole hole": 532.1, "r²SCAN, half a hole": 532.21, "LAK, whole hole": 532.07}, "mean_energy_eV": {"r²SCAN, whole hole": 538.66, "r²SCAN, half a hole": 538.97, "LAK, whole hole": 538.62}}, "absorption_with_the_defect": {"cross-section_in_Mb_at_every_0.5_eV_from_528_eV": {"r²SCAN, whole hole": "0.00 0.00 0.00 0.00 0.00 0.00 0.00 0.01 0.04 0.12 0.31 0.66 0.92 0.93 0.81 0.92 1.18 1.24 1.06 0.98 1.01 0.97 0.79 0.57 0.46 0.48 0.48 0.45 0.47 0.47 0.47 0.43 0.37 0.33 0.35 0.38 0.35 0.30 0.28 0.26 0.27", "r²SCAN, half a hole": "0.00 0.00 0.00 0.00 0.00 0.00 0.00 0.02 0.06 0.14 0.27 0.44 0.66 0.79 0.82 0.92 1.08 1.13 1.10 1.18 1.35 1.35 1.10 0.81 0.72 0.71 0.63 0.59 0.61 0.65 0.63 0.53 0.43 0.43 0.48 0.46 0.40 0.35 0.32 0.31 0.31", "LAK, whole hole": "0.00 0.00 0.00 0.00 0.00 0.00 0.00 0.01 0.05 0.13 0.34 0.66 0.85 0.88 0.83 0.99 1.19 1.19 1.03 0.95 0.95 0.89 0.72 0.52 0.43 0.46 0.47 0.44 0.45 0.46 0.46 0.43 0.36 0.34 0.35 0.36 0.32 0.29 0.27 0.26 0.26"}, "peaks_in_eV_(and_Mb)": {"r²SCAN, whole hole": "534.2 (0.95), 536.3 (1.25), 538.1 (1.02), 545.5 (0.38)", "r²SCAN, half a hole": "538.2 (1.38), 542.7 (0.65), 545.1 (0.48)", "LAK, whole hole": "534.3 (0.89), 536.2 (1.21), 540.8 (0.48)"}, "edge_eV": {"r²SCAN, whole hole": 532.89, "r²SCAN, half a hole": 532.93, "LAK, whole hole": 532.83}, "mean_energy_eV": {"r²SCAN, whole hole": 538.76, "r²SCAN, half a hole": 539.25, "LAK, whole hole": 538.73}}, "change_from_the_perfect_film_eV": {"edge": {"r²SCAN, whole hole": 0.79, "r²SCAN, half a hole": 0.72, "LAK, whole hole": 0.76}, "mean energy": {"r²SCAN, whole hole": 0.1, "r²SCAN, half a hole": 0.28, "LAK, whole hole": 0.11}}, "run_times": ["r²SCAN ground state, with core levels and field gradients, in VASP, 2 runs (173 to 174 atoms): 408 to 518 s each on 16 vCPUs (AMD EPYC).", "r²SCAN single point with a core hole, and its absorption at that density, in VASP, 2 runs (173 to 174 atoms): 1,504 to 1,685 s each on 16 vCPUs (AMD EPYC).", "r²SCAN single point with half a core hole, and its absorption at that density, in VASP, 2 runs (173 to 174 atoms): 1,156 to 1,578 s each on 16 vCPUs (Intel Xeon).", "LAK single point with a core hole, and its absorption at that density, in VASP, 2 runs (173 to 174 atoms): 1,497 to 1,871 s each on 16 vCPUs (AMD EPYC, Intel Xeon).", "LAK ground state, with core levels and field gradients, in VASP, 2 runs (173 to 174 atoms): 596 to 816 s each on 16 vCPUs (AMD EPYC, Intel Xeon)."]}